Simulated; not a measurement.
{"formula": "Zr6IrPt", "space_group": "I4/mmm", "property": "orbital make-up of the electronic states", "method": {"name": "r²SCAN, with Löwdin's projections of the states", "program": "our DFT code", "known_error": "In our tests on 61 crystals, our DFT code and VASP agreed within 0.05 eV on a centre and 1 point on a share nine times in ten, but another choice of orbitals often changes a share by 10 to 60% of itself, and typically moves a centre by 0.1 eV, or by 0.3 for an early metal's d and 0.7 for a metal's p."}, "notes": ["Our DFT code projects the states on free atoms' orbitals, made orthogonal by Löwdin's method, and our own script averages over energy, so counts and shares are approximate.", "A shell's centre is the mean energy of the middle 80% of its filled states, over all its element's atoms, and its marks are the means around their 10% and 90% points. Its count includes its share of the bonds, so a formally empty shell has one too.", "Energies are from the Fermi level, and states are counted down to −12 eV, or −17 for Zr 4d. A shell may have gaps between its marks, so its centre is a mean and needn't be a level. Weight in a distant band can pull a mark far out, and the centre too.", "Densities of states are of both spins, and are converged to about 5%, except beside narrow peaks and in dips. Those at the Fermi level are averaged over about 0.1 eV, so beside a steep edge they take in its tail.", "The rest of the states lies in shells that aren't named, such as most elements' outer s, or in no orbital, as between the atoms. Most metals' empty p shells aren't projected on, so their neighbours' counts and shares take in part of that weight.", "These states are calculated without spin–orbit coupling, which would split Ir 5d and Pt 5d."], "structure": {"cell": {"a": 4.739, "c": 14.601}, "sites": [["Zr", "4e", 0, 0, 0.2493], ["Zr", "8g", 0, 0.5, 0.1101], ["Ir", "2a", 0, 0, 0], ["Pt", "2b", 0, 0, 0.5]], "relaxed_in": "r²SCAN", "starting_structure": "a calculated one from the Alexandria database"}, "values": {"filled_shells": {"Zr 4d": {"electrons_per_atom": 3.1, "centre_eV": -1.7, "lower_mark_eV": -4.2, "upper_mark_eV": -0.3}, "Ir 5d": {"electrons_per_atom": 8.0, "centre_eV": -3.06, "lower_mark_eV": -4.4, "upper_mark_eV": -1.2}, "Pt 5d": {"electrons_per_atom": 8.9, "centre_eV": -4.05, "lower_mark_eV": -4.8, "upper_mark_eV": -2.0}}, "states_at_the_fermi_level_per_eV_per_atom": 0.8, "mean_states_per_eV_per_atom_in_ranges_from_the_fermi_level": {"−1.5 to 0 eV": 1.13, "−0.3 to 0 eV": 0.91, "0 to 0.3 eV": 0.8, "0 to 1.5 eV": 0.99}, "shares_at_the_fermi_level_percent": {"Zr 4d": 76, "Ir 5d": 5, "Pt 5d": 4, "the rest": 16}, "states_at_the_fermi_level_per_eV_per_atom_of_its_element": {"Zr 4d": 0.81, "Ir 5d": 0.3, "Pt 5d": 0.24}}, "ground_state": {"method": "r²SCAN", "program": "our DFT code", "energy_above_hull_meV_per_atom": 84, "magnetic_order": "none"}, "notes_on_the_results": {"notes": ["Within 1.5 eV of the Fermi level the density of states, per eV and atom and averaged over about 0.1 eV, is highest (1.59) at −1.20 eV. It stays above half of that from −1.38 to +0.23 eV. Within 1.5 eV of the Fermi level it is lowest (0.65) at the lower end of that range."]}, "run_times": {"this_property": ["Our DFT code, r²SCAN single point with density of states (8 atoms, 8×8×8 k-mesh, 15×15×15 k-mesh for the density of states): 20 s on 16 vCPUs (AMD EPYC)."]}}